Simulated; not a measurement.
{"formula": "NH4GaF4", "space_group": "I4/mcm", "property": "lattice thermal conductivity", "of": {"temperature_K": 300}, "method": {"name": "harmonic phonons by finite displacements in r²SCAN+rVV10", "program": "Our DFT code for the forces and phonopy 4.13 for the interpolation, with our own scripts for the force constants and sums", "known_error": "In our tests of r²SCAN, 11 of 136 crystals with a measured structure had an imaginary mode, and in 7 crystals whose lowest mode was at 20i to 73i cm⁻¹, VASP's lay within 9 cm⁻¹ of it."}, "notes": ["Wavevectors q are in the reciprocal axes of the conventional cell.", "The remaining notes are on the crystal's structure and ground state.", "A real form can lie above another if it is made at high pressure or temperature. DFT can also misrank two forms, as r²SCAN puts rutile above anatase, and hcp Co above bcc.", "The gap in r²SCAN+rVV10 is typically 20 to 30% too narrow, by our tests."], "structure": {"cell": {"a": 5.218, "c": 12.646}, "sites": [["N", "4b", 0, 0.5, 0.25], ["H", "16l", 0.1123, 0.6123, 0.2026], ["Ga", "4c", 0, 0, 0], ["F", "8f", 0, 0, 0.1452], ["F", "8h", 0.1825, 0.6825, 0]], "relaxed_in": "r²SCAN+rVV10", "starting_structure": "a calculated one from the Materials Project"}, "values": {"conductivity_W_per_m_K": null}, "ground_state": {"method": "r²SCAN+rVV10", "program": "our DFT code", "energy_above_hull_meV_per_atom": 26, "magnetic_order": "none"}, "notes_on_the_results": {"notes": ["No conductivity was calculated, since the Boltzmann equation needs every phonon to be real.", "There are imaginary modes at 4 of the 4 wavevectors that were calculated. The lowest calculated mode is 449i cm⁻¹ at q = (1/2, 1/2, 0). It has 99% of its kinetic energy on H, and moves the atoms mostly perpendicular to c. H moves furthest. So the crystal would distort at 0 K, unless zero-point motion prevents it. Heat can make such a structure stable, which harmonic phonons can't show.", "The remaining notes are on the crystal's structure and ground state.", "The crystal lies 26 meV per atom above another structure of this formula, one built by analogy with a form of NH₄AlF₄, in space group P4_2/mbc."]}, "run_times": {"this_property": ["Our DFT code, r²SCAN+rVV10 single point (20 atoms, 72 k-points): 5 s on 4 vCPUs (AMD EPYC).", "Our DFT code, r²SCAN+rVV10 single point, 45 runs: from 4 s (20 atoms, 72 k-points) to 17 s (40 atoms, 36 k-points) on 16 vCPUs, summing to 6.3 min.", "Our DFT code, r²SCAN DFPT permittivity and Born charges with their ground state (20 atoms, 75 k-points, further k-points of its own for the field's response): 6 s on 16 vCPUs (AMD EPYC).", "phonopy, phonon spectrum and thermal properties from given force constants (20 atoms): 26 s on 4 vCPUs (Intel Xeon).", "phonopy, phonon density of states from given force constants (20 atoms): 9 s on 4 vCPUs (Intel Xeon).", "Together these used 1.8 vCPU-hours."]}}